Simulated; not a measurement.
{"formula": "Na4NiRuO6", "space_group": "C2", "property": "refractive index and optical absorption", "method": {"name": "r²SCAN+U by independent particles, moved to HSE06's gap, without excitons, local fields, phonons or spin–orbit coupling", "program": "dft", "known_error": "We have no test on magnets, and in our tests on 54 other crystals with direct gaps over 1.2 eV, it missed the refractive index measured below the gap by 3% on average."}, "notes": ["The onsets share the error of HSE06's gap. In our tests on 44 magnetic insulators of 3d metals, HSE06 missed the measured gap, mostly an edge of absorption, by 0.7 eV on average, and was usually too wide.", "The remaining notes are on the crystal's structure and ground state.", "r²SCAN+U can choose the wrong magnetic order, or give one to a crystal that really has none."], "caution": "Some of these results are doubtful; see the notes after them.", "values": {"refractive_index_at_long_wavelengths": 2.36, "electronic_permittivity": 5.56, "refractive_index_at_589_nm": 3.3, "refractive_index_at_589_nm_by_polarisation": {"at 7° from c": 2.36, "along b": 3.15, "nearly perpendicular to the bc plane": 4.15}, "birefringence_at_long_wavelengths": 0.411, "birefringence_at_589_nm": 1.782, "abbe_number": null, "onset_of_direct_absorption_at_1_per_μm_eV": 2.05, "onset_above_band_gap_eV": 0.01, "onset_of_direct_absorption_at_10_per_μm_eV": 2.07, "direct_absorption_at_589_nm_per_μm": 16, "efficiency_of_an_ideal_solar_cell_0.5_μm_thick_by_direct_absorption_percent": 21.0}, "structure": {"cell": {"a": 5.37, "b": 9.128, "c": 5.62, "beta": 109.63}, "sites": [["Na", "2a", 0, 0, 0], ["Na", "2a", 0, 0.3165, 0], ["Na", "2a", 0, 0.6645, 0], ["Na", "2b", 0, 0.1571, 0.5], ["Ni", "2b", 0, 0.8203, 0.5], ["Ru", "2b", 0, 0.4856, 0.5], ["O", "4c", 0.1977, 0.6563, 0.7046], ["O", "4c", 0.2436, 0.4711, 0.3053], ["O", "4c", 0.238, 0.3452, 0.7177]], "relaxed_in": "r²SCAN+U (U = 2.4 eV on Ni)", "starting_structure": "a calculated one from the Open Quantum Materials Database"}, "ground_state": {"method": "r²SCAN+U", "program": "dft", "energy_above_hull_meV_per_atom": 25, "magnetic_order": "antiferromagnetic"}, "notes_on_the_results": {"notes": ["Every transition is moved up by 1.47 eV, which makes the least direct gap 2.05 eV, as in HSE06. That is also its band gap, to within 0.02 eV.", "The transition across r²SCAN+U's least direct gap is weak: its Kane energy 2|p|²/m is 0.02 eV, as a mean over polarisations. No transition at that point up to 3.0 eV higher has a mean Kane energy of 1 eV. But absorption is strong just above that gap, so the transition across the least direct gap doesn't describe the edge.", "The polarisations' onsets lie close together: their spread, from where one reaches 1 per μm to where all do, is 0.01 eV.", "Up to 9 eV, the mean ε₂, smoothed by 0.1 eV, has 5 peaks, of which the lowest in energy and the most prominent are 4.8 at 2.2 eV, 4.4 at 3.1 eV, 5.5 at 4.3 eV and 7.4 at 7.5 eV.", "Light of 589 nm lies above the direct gap, so the index there is the real part of a complex one, which we haven't tested and which can change fast with the wavelength. The mean index doesn't rise from 656 nm to 486, where it is 2.82 and 2.02, so it has no Abbe number.", "Sunlight (AM1.5G) offers 13.6 mA/cm² above the band gap of 2.04 eV, of which a film 500 nm thick on a mirror, with no reflection at its front, absorbs 13.1. With only the radiative loss of a perfect absorber with that gap, a film's efficiency would be 21.0%. That is as uncertain as the absorption near the edge.", "The shift exceeds the gap that it corrects, so the strength of the absorption near the edge is uncertain. Where that absorption is strong, the index is uncertain too, even at long wavelengths. In a magnet one shift for all transitions is crude, and those within an ion's own shell, which colour many such crystals, are missing.", "HSE06 can hold up moments and open a false gap in a compound of a 4d or 5d metal that is really a metal, as many ruthenates and molybdates are.", "The remaining notes are on the crystal's structure and ground state.", "The crystal has moments on Ru, which has no U, and in our tests on such compounds the gap in r²SCAN+U was typically a third of HSE06's.", "The ground state leaves out spin–orbit coupling, which is strong on Ru, and can change or remove the moments, and with them the order and any gap."]}, "run_times": {"this_property": ["HSE06 single point with band energies (24 atoms, 36 k-points, bands at 7 k-points, spin-polarised): 2.1 min on 16 vCPUs (AMD EPYC).", "r²SCAN+U single point with independent-particle optics (24 atoms, 144 k-points, 188 bands, k·p interpolation between the k-points, spin-polarised): 66 s on 16 vCPUs (AMD EPYC).", "r²SCAN+U single point with independent-particle optics (24 atoms, 144 k-points, 1 k-point for the optics, 50 empty bands, spin-polarised): 41 s on 16 vCPUs (AMD EPYC).", "Together these used 62 vCPU-minutes."]}}